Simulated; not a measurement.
{"formula": "VW5Ir6", "space_group": "Immm", "property": "optical response and colour of a metal", "method": {"name": "r²SCAN", "program": "dft", "known_error": "In our tests on 21 metals, its reflectance near 633 nm missed the measured one by 4 percentage points in the median, but by 19 to 28 in copper, TiN and AuAl₂, and in an earlier test by 38 in VN."}, "notes": ["The spectrum is that of independent particles, without local fields or spin–orbit coupling. The free electrons' damping isn't calculated, but taken as 0.1 eV. The transitions between bands are smeared by 0.1 eV, and their lifetimes, which would smooth peaks and dips, are left out.", "A reflectance is a flat surface's at normal incidence, and the colour is that of its mirror reflection in daylight. They and ε are means over polarisations. The film is free-standing and has that mean ε, and the sunlight is AM1.5G. The sphere is far smaller than the wavelength, and a value for a range is a mean over photon energy. The dip is the lowest clear local minimum from 390 to 750 nm, and its place is only rough.", "The lowest plasmon is taken as the first energy at which ε₁ rises through zero with an ε₂ under 2, or under 5 if that zero is sharp. The strongest peak of energy loss can lie far higher. Over 8 eV ε₁ often grazes zero, so the plasmon can be many eV wide, and another zero could have counted. Its energy hasn't been tested against measurement."], "values": {"unscreened_plasma_energy_of_free_electrons_eV": 6.92, "least_unscreened_plasma_energy_over_polarisations_eV": 6.4, "polarisation_of_plasmon_and_onset": "along a", "lowest_plasmon_eV": 9.23, "interband_onset_eV": null, "reflectance_percent": {"450 nm": 60, "550 nm": 56, "633 nm": 56, "650 nm": 57}, "permittivity_at_633_nm": {"ε1": 6.4, "ε2": 28}, "dip_in_reflectance": {"wavelength_nm": 580, "reflectance_percent": 55}, "interband_ε2": {"0.5 eV": 18, "0.75 eV": 12, "1 eV": 18, "1.25 eV": 25, "1.5 eV": 29, "2 eV": 27, "3 eV": 26, "5 eV": 15}, "colour_CIELAB": {"L*": 80, "a*": -1, "b*": -3, "C*": 3}, "sunlight_absorbed_by_an_opaque_piece_percent": 38, "daylight_through_a_10_nm_film_percent": 14, "width_of_hyperbolic_range_eV": 0.0, "absorption_of_a_small_sphere_in_water_um2_per_um3": {"400 to 700 nm": 8.3, "700 to 1350 nm": 4.8}, "mean_interband_ε2_from_800_to_2500_nm": 20}, "structure": {"cell": {"a": 3.896, "b": 7.748, "c": 11.683}, "sites": [["V", "2a", 0, 0, 0], ["W", "2d", 0.5, 0, 0.5], ["W", "4i", 0, 0, 0.332], ["W", "4j", 0.5, 0, 0.165], ["Ir", "4h", 0, 0.2521, 0.5], ["Ir", "8l", 0, 0.2492, 0.1663]], "relaxed_in": "r²SCAN", "starting_structure": "a calculated one from the Alexandria database"}, "ground_state": {"method": "r²SCAN", "program": "dft", "energy_above_hull_meV_per_atom": 14, "magnetic_order": "none"}, "notes_on_the_results": {"notes": ["The free electrons' plasma energy is 6.92 eV (7.4 along a, 6.4 along b and 7.0 along c). The plasmon is given for light polarised along a, where the crystal conducts best. That polarisation's ε₁ first rises through zero at 1.25 eV, but with an ε₂ of 32 that is too damped to count as a plasmon. The lowest zero that is sharp, or has little loss, is the plasmon at 9.23 eV.", "Up to 8 eV, the mean ε₂ of the transitions between bands has a local peak of 34 at 2.5 eV. For light polarised along a, the ε₂ of the transitions between bands is already over 1 at 0.3 eV, the lowest energy that is looked at, so no onset is given. A clear window, in which it stays under 1 just above the plasmon, is looked for only where the plasmon lies under 5 eV.", "At 633 nm, depending on the polarisation, it reflects 59% along a, 51% along b and 59% along c, a contrast of 8 points.", "The absorption of a small sphere of it in water has no strong, clear peak between 0.5 and 5 eV, but rises to 36 μm² per μm³ by 5 eV. The sphere's plasmon needs ε₁ near −3.5 and a small ε₂.", "From 2.52 eV to 3.75 eV, ε₁ is negative for one polarisation and positive for another, and that is the widest of several such stretches. But to count as hyperbolic it has to be larger in size than ε₂ in both, and no such range is 0.05 eV wide. Within that stretch it comes nearest at 3.40 eV, where ε is −2.0 + 25i along a, 1.8 + 23i along b and −1.7 + 24i along c."]}, "run_times": {"this_property": ["r²SCAN single point with independent-particle optics (12 atoms, 324 k-points, 162-point k-mesh for the optics, 211 bands, k·p interpolation between the k-points): 7.7 min on 4 vCPUs (Intel Xeon)."]}}